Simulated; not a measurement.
{"formula": "HoNiSb", "space_group": "F-43m", "property": "the band gap in LAK, TASK, mTASK or HLE17, semilocal stand-ins for a hybrid", "method": {"name": "a meta-GGA made for gaps, starting from the crystal as relaxed in r²SCAN", "program": "VASP 6.6.1", "settings": {"functional": "HLE17"}, "run_in": "HLE17", "in_general": "Each meta-GGA is self-consistent on the ground state's structure and magnetic order, without spin–orbit coupling. In our tests against measured gaps, mean errors for s–p semiconductors and wide-gap insulators were: TASK +0.1 and −0.5 eV, mTASK +0.4 and +0.5, LAK −0.2 and −2.4, HLE17 −0.3 and −1.7, and r²SCAN −0.6 and −2.5. All were low for oxides with empty d shells, and TASK averaged −0.7 in oxides and fluorides. VASP gives the levels, and our own scripts find the band edges. Any check in GPAW calls Libxc through a wrapper of our own for LAK and HLE17, and makes some of its PAW files afresh.", "caveats": ["HLE17's authors scaled its exchange and correlation empirically, partly to match semiconductors' measured band gaps, and this crystal may have been among those used.", "Our PAW files hold the 4f electrons of Ho in the core, as those of a trivalent ion, so its 4f moments and levels are left out unless a method treats that shell by name."]}, "structure": {"cell": {"a": 6.286}, "sites": [["Ho", "4a", 0, 0, 0], ["Ni", "4c", 0.25, 0.25, 0.25], ["Sb", "4b", 0.5, 0.5, 0.5]], "relaxed_in": "r²SCAN", "starting_structure": "a measured one from the Crystallography Open Database"}, "values": {"band_gap_in_HLE17_in_eV": 0.19, "excess_of_the_least_direct_gap_over_the_band_gap_in_HLE17_in_eV": 0.88}, "notes_on_the_results": {"notes": ["Band gap in HLE17, by VASP, on the structure that r²SCAN gave: 0.19 eV, indirect, from Γ to X. The least direct gap is 1.07 eV, at a point near k = (0.12, 0.05, 0). Here k is in the reciprocal axes of the conventional cell.", "Band gap in r²SCAN itself, by our DFT code in the ground state: 0.40 eV, indirect, from Γ to X."]}, "run_times": {"this_calculation": ["VASP, HLE17 ground state and band-edge search (3 atoms, 7×7×7 k-mesh): 6.4 min on 16 vCPUs (AMD EPYC)."]}}